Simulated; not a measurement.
{"formula": "LaYbO3", "space_group": "Pnma", "property": "Bader charges", "method": {"name": "r²SCAN, with Bader's analysis of the density", "program": "our DFT code", "known_error": "In our tests on over 100 crystals, our DFT code's and VASP's mean charges of an element differed by 0.01 e in the median, and by about 0.3 e at most, in perchlorates, where our DFT code's match a calculation with all the electrons."}, "notes": ["A Bader charge is not an oxidation state: in a salt it's usually smaller, and in an alloy it also counts how the atoms share the space.", "Our own script averages the atoms' charges, and gives any maximum of the density on a bond between two like atoms of a non-metal or metalloid to those atoms.", "The values leave out spin–orbit coupling.", "The remaining notes are on the crystal's structure and ground state.", "r²SCAN binds trivalent Yb too weakly, by about 0.6 eV for each Yb atom beyond its usual error, and divalent YbCl₂ by 0.4, in our tests against measurement. It also puts Yb's filled 4f levels too high, which narrows the gap of a compound of divalent Yb or closes it.", "Beside the open 4f shell of trivalent Ce, Eu or Yb, the gap in r²SCAN usually opens at the 4f levels, and was 4 to 8 times too narrow in our tests on five oxides.", "With spin–orbit coupling a gap in r²SCAN is usually too narrow, so it needn't be nearer the real one than the gap without.", "r²SCAN can choose the wrong magnetic order, or give one to a crystal that really has none."], "caution": "The crystal's structure or ground state is in some doubt; see the notes after the results.", "structure": {"cell": {"a": 6.016, "b": 8.407, "c": 5.834}, "sites": [["La", "4c", 0.0491, 0.25, 0.4845], ["Yb", "4a", 0, 0, 0], ["O", "4c", 0.4452, 0.25, 0.6224], ["O", "8d", 0.1975, 0.5658, 0.6967]], "relaxed_in": "r²SCAN", "starting_structure": "a calculated one from the Materials Project"}, "values": {"mean_charges_e": {"La": 2.11, "Yb": 2.11, "O": -1.41}, "mean_basin_volumes_Å3": {"La": 18.8, "Yb": 11.9, "O": 14.4}}, "ground_state": {"method": "r²SCAN", "program": "our DFT code", "energy_above_hull_meV_per_atom": 0, "magnetic_order": "ferromagnetic", "kind_of_order_is_decided_in_this_method": false}, "notes_on_the_results": {"notes": ["The remaining notes are on the crystal's structure and ground state.", "The magnetic order is undecided, since the lowest states are too close to rank with confidence.", "The gap depends on the order: in r²SCAN and on the same k-points, another state, with opposed spins and no net moment, has a gap that is 0.10 eV wider."]}, "run_times": {"this_property": ["Our DFT code, r²SCAN single point with Bader charges (20 atoms, 144 k-points, spin-polarised): 96 s on 16 vCPUs (AMD EPYC)."]}}